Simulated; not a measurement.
{"conductor": "Zr (hcp)", "boundary": "(10-15)[1-210] symmetric tilt boundary", "disorientation_deg": 40, "series": ["The resistance of grain boundaries in Zr (hcp): symmetric tilt about [1-210]", "The resistance of the (10-15)[1-210] symmetric tilt boundary in hcp conductors"], "method": "Landauer transmission at zero bias between two semi-infinite perfect crystals, from plane-wave PAW DFT in our DFT code, in r²SCAN, PBEsol and LAK (the meta-GGA of Lebeda, Aschebrock and Kümmel), all on one structure. The junction's potential comes from a slab of 112 atoms, with about 15 Å or more of each crystal, k-points that span 38 Å or more, a Gaussian smearing of 0.1 eV and no search for lower electronic states. Each crystal's potential comes from a bulk run of its own. The plane waves fade out smoothly around 300 eV in r²SCAN, 300 eV in PBEsol and 570 eV in LAK. The conductance per area, G, is averaged over the electrons' energies at 300 K, with the atoms at rest, and is summed over 893 inequivalent k-points in r²SCAN, which the program refined. With G₁ and G₂ the perfect crystals' ballistic conductances, the specific resistance is 1/G − (1/G₁ + 1/G₂)/2, a formula that takes the arriving electrons' directions to be randomised. 1 fΩ m² is 10⁻¹⁵ Ω m². In r²SCAN, PBEsol and LAK we left out the program's second self-consistent run, at 300 K and on refined k-points.", "structure_found_by": "The clean boundary is flat, ordered and at 0 K. 1,497 trials on interatomic potentials, ranked by the learned potential PET-MAD, proposed its forms. r²SCAN relaxed the best in a periodic bicrystal, whose boundaries are about 13 Å apart, and this is the lowest that ended soundly, or the simplest that ties with it. It was then set between two perfect crystals at r²SCAN's lattice, which were held at the offset of that bicrystal's grains, and r²SCAN relaxed the 24 Å between them again, in a slab with about 7 Å or more of each.", "tests": "On 15 ordered grain boundaries in 11 conductors, 25 Å of each crystal in the slab changed the resistance by at most 0.5%. Relaxing a region about 10 Å thicker around each of those boundaries changed its resistance by at most 2%. As a second code, SIESTA with TBtrans repeated 200 of our smaller ordered boundaries in PBEsol, on the same structures and by the same formula. Of those, 95 had a guest, and 183 were drawn at random. It gave no result on 2 more. Our DFT code's whole resistance differed from SIESTA's by a median 1.3%, and by at most 20%.", "lab_check": "This method missed its lab check. As a share of what measured polycrystals show for each boundary crossed, which is itself uncertain by up to twofold, the median resistance of clean coincidence boundaries was about 90% in Al, 20% in Cu and 20% in Ni. Against less certain measurements it was about 50% in Au and 80% in Mo. Aluminium's coherent twin resisted 9 times as much as in its one measurement, in each of two programs. Earlier studies by this method missed too, as real boundaries in bulk metals resisted more than the calculated ones.", "results": {"r²SCAN": {"specific_resistance_fOhm_m2": 2.29, "conductance_per_fOhm_m2": 0.2512, "perfect_crystal's_ballistic_conductance_per_fOhm_m2": 0.59, "percent_of_channels_reflected": 57.4, "program's_estimate_of_the_k_sum's_error_in_the_conductance_percent": 0.7}, "PBEsol": {"specific_resistance_fOhm_m2": 2.27, "conductance_per_fOhm_m2": 0.2596, "perfect_crystal's_ballistic_conductance_per_fOhm_m2": 0.63, "percent_of_channels_reflected": 58.8, "program's_estimate_of_the_k_sum's_error_in_the_conductance_percent": 0.7}, "LAK": {"specific_resistance_fOhm_m2": 2.35, "conductance_per_fOhm_m2": 0.2407, "perfect_crystal's_ballistic_conductance_per_fOhm_m2": 0.555, "percent_of_channels_reflected": 56.6, "program's_estimate_of_the_k_sum's_error_in_the_conductance_percent": 0.6}}, "range_across_methods_as_percent_of_their_mean": 3.7, "resistivity_that_one_such_boundary_across_a_line_every_10_nm_would_add_uOhm_cm": {"r²SCAN": 22.9, "PBEsol": 22.7, "LAK": 23.5}, "copper_calculated_likewise": {"boundary": "Σ5 (210)[001] symmetric tilt boundary", "specific_resistance_fOhm_m2": {"r²SCAN": 0.142, "PBEsol": 0.14, "LAK": 0.146}, "this_boundary's_over_that": {"r²SCAN": 16, "PBEsol": 16, "LAK": 16}}, "the_boundary": {"about": "In r²SCAN, for the clean boundary in the periodic bicrystal. A bond joins atoms within 3.9 Å. An atom is disturbed if its neighbours lie, as a root mean square, over a tenth of the shortest bond from their places in either grain. The grains are distorted even in their middles, so the bicrystal's two boundaries interact. ", "lattice_constants_A": [3.245, 3.245, 5.154], "energy_J_m2": 0.721, "excess_volume_A3_per_A2": 0.01, "repeat's_area_A2": 48.6, "the_boundary's_plane_is": "no mirror or glide plane", "disturbed_atoms_per_nm2": 24.7, "net_bonds_missing_per_nm2": -4.1, "shortest_distances_A": {"bicrystal": {"Zr–Zr": 2.76}, "bulk": {"Zr–Zr": 3.19}}}, "its_electrons": {"method": "r²SCAN", "percent_reflected_at_0.15_eV_below_the_Fermi_level_at_it_and_0.15_eV_above": [61, 57, 59]}, "structure": {"repeat_in_the_plane_A": [[3.2451, 0.0, 0.0], [1.6225, 14.967, 0.0]], "lower_crystal": {"fills_the_heights_below_A": 0.925, "vectors_A": [[-3.2451, 0.0, 0.0], [1.6225, -14.967, 0.0], [-1.6225, 2.6384, 0.9678]], "atoms_A": [["Zr", 1.886, 3.963, 6.328], ["Zr", 3.509, 5.73, 4.232]]}, "atoms_between_A": [["Zr", 3.503, 12.781, 1.335], ["Zr", 1.891, 5.738, 1.48], ["Zr", 0.257, 0.444, 2.32], ["Zr", 3.507, 8.373, 2.464], ["Zr", 1.88, 3.088, 3.253], ["Zr", 1.866, 11.013, 3.416], ["Zr", 3.528, 5.73, 4.225], ["Zr", 3.49, 13.64, 4.43], ["Zr", 1.896, 8.371, 5.209], ["Zr", 0.253, 1.32, 5.352], ["Zr", 3.473, 11.017, 6.154], ["Zr", 1.957, 3.963, 6.317], ["Zr", 1.835, 13.586, 7.182], ["Zr", 3.535, 6.583, 7.288], ["Zr", 1.839, 1.378, 8.07], ["Zr", 1.806, 9.264, 8.211], ["Zr", 3.679, 3.989, 9.076], ["Zr", 3.404, 11.873, 9.402], ["Zr", 2.013, 6.53, 9.986], ["Zr", 1.81, 14.496, 10.023], ["Zr", 3.419, 9.49, 10.984], ["Zr", 2.296, 2.279, 11.174], ["Zr", 3.3, 4.835, 12.528], ["Zr", 3.253, 14.694, 12.543], ["Zr", 1.649, 11.939, 12.538], ["Zr", 1.696, 7.46, 12.566], ["Zr", 0.95, 2.263, 13.922], ["Zr", 3.143, 9.508, 14.099], ["Zr", 4.684, 14.486, 15.064], ["Zr", 1.185, 6.507, 15.109], ["Zr", 3.097, 11.867, 15.69], ["Zr", 2.792, 3.979, 16.0], ["Zr", 1.476, 9.249, 16.872], ["Zr", 1.406, 1.367, 17.022], ["Zr", 2.949, 6.574, 17.807], ["Zr", 4.665, 13.579, 17.908], ["Zr", 1.279, 3.953, 18.758], ["Zr", 3.034, 11.006, 18.922], ["Zr", 2.993, 1.313, 19.735], ["Zr", 1.347, 8.364, 19.875], ["Zr", 3.004, 13.631, 20.661], ["Zr", 2.961, 5.716, 20.859], ["Zr", 1.387, 11.009, 21.672], ["Zr", 1.366, 3.083, 21.838], ["Zr", 2.984, 8.362, 22.617], ["Zr", 2.99, 0.433, 22.774], ["Zr", 1.354, 5.728, 23.596], ["Zr", 2.991, 12.778, 23.745], ["Zr", 2.982, 3.087, 24.572], ["Zr", 1.36, 10.13, 24.717]], "upper_crystal": {"fills_the_heights_above_A": 25.126, "vectors_A": [[3.2451, 0.0, 0.0], [-1.6225, 14.967, 0.0], [1.6225, -2.6384, 0.9678]], "atoms_A": [["Zr", 2.982, 11.004, 18.916], ["Zr", 1.359, 9.237, 16.82]]}}, "run_times": ["r²SCAN relaxation between two leads, in our DFT code (78 atoms): 20 s on one H100.", "r²SCAN transmission in our DFT code (112 atoms): 166 s on one H100.", "PBEsol transmission in our DFT code (112 atoms): 150 s on one H100.", "LAK transmission in our DFT code (112 atoms): 238 s on one H100."]}